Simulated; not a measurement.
{"formula": "Ba2AuGe", "space_group": "P2_1/m", "property": "plasma frequency and Fermi velocity", "method": {"name": "r²SCAN", "program": "The DFT code and BoltzTraP2 26.3.1", "known_error": "In our tests on 28 metals, its plasma frequencies missed the measured ones by 13% in the median and were mostly too high, most of all in the magnets Fe and FeSn, at 1.7 and 2.6 times the measured."}, "notes": ["BoltzTraP2 interpolated the bands from 585 irreducible k-points. The sums over the Fermi surface are at 300 K, without spin–orbit coupling. The plasma frequency is Drude's, unscreened. All electrons are taken to have one mean free path λ, which isn't calculated. Correlations that make electrons heavier are left out."], "structure": {"cell": {"a": 6.437, "b": 4.763, "c": 9.282, "beta": 108.11}, "sites": [["Ba", "2e", 0.2064, 0.25, 0.424], ["Ba", "2e", 0.713, 0.25, 0.9334], ["Au", "2e", 0.176, 0.25, 0.7772], ["Ge", "2e", 0.6503, 0.25, 0.2829]], "relaxed_in": "r²SCAN", "starting_structure": "a calculated one from the Alexandria database"}, "values": {"plasma_frequency_eV": 2.25, "rms_fermi_velocity_1e5_m_per_s": 3.27, "resistivity_times_mean_free_path_1e-16_ohm_m2": 33.9, "lowest_plasma_frequency_eV": 1.52, "highest_plasma_frequency_eV": 3.14, "resistivity_times_mean_free_path_along_best_axis_1e-16_ohm_m2": 17.9, "resistivity_times_mean_free_path_along_worst_axis_1e-16_ohm_m2": 69.6}, "ground_state": {"method": "r²SCAN", "program": "dft", "energy_above_hull_meV_per_atom": 74, "magnetic_order": "none"}, "notes_on_the_results": {"notes": ["The plasma frequency is 3.14 eV along b, 1.74 at 11° from the normal to the bc plane and 1.52 at 11° from c, with a root mean square of 2.25. On their own k-mesh, these sums have 0.61 states per eV and atom at the Fermi level.", "The resistivity times λ is 17.9 × 10⁻¹⁶ Ω m² along b, 54.2 at 14° from the normal to the bc plane and 69.6 at 14° from c, with a harmonic mean of 33.9."]}, "run_times": {"this_property": ["r²SCAN single point with band energies, 5 runs (8 atoms, 168 k-points): from 13 s (bands at 84 k-points) to 34 s (bands at 320 k-points) on 16 vCPUs, summing to 2.0 min.", "BoltzTraP2, band interpolation and Boltzmann transport, 3 runs (8 atoms, 5 bands): from 2 s (84 irreducible k-points) to 4 s (585 irreducible k-points) on 4 vCPUs (Intel Xeon), summing to 8 s.", "Together these used 33 vCPU-minutes."]}}